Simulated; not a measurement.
{"formula": "RbCuICl6", "space_group": "C2", "property": "magnetic ground state among collinear orders", "method": {"name": "r²SCAN+rVV10", "program": "dft", "known_error": "On insulators without a U in our tests, it told rightly whether a magnet has a net moment or is an antiferromagnet in 124 of 135, missed measured ordered moments by 0.4 μB on average, and gave an order to 9 of 22 that really have none. Its competing phases and elements may have used any of our builds. Put on one zero, their energies agreed within 0.13 meV per atom in nine of ten, but about one magnetic run in fifty ended in another state."}, "notes": ["The moments are spins alone, and a site's is that within a sphere whose radius is about 0.4 of its atom's shortest bond.", "A label such as Cl1 counts that element's sites, in the structure's order.", "The values with spin–orbit coupling rest on a further run, with no atom moved and the spins started along c. All the others leave it out.", "Without a U, the gap in r²SCAN+rVV10 of a compound with moments on an open d shell can be several times too narrow."], "caution": "Some of these results are doubtful; see the notes after them.", "values": {"magnetic_order": "antiferromagnetic", "kind_of_order_is_decided_in_this_method": false, "net_moment_μB_per_formula_unit": 0.0, "site_moments_μB": {"Cu": [0.55, -0.55], "Cl1": [0.06, -0.06], "Cl3": [0.11, -0.11]}, "with_spin_orbit": {"sizes_of_spin_moments_μB": {"Cu": 0.55}}, "without_it_on_the_same_k_points": {"sizes_of_spin_moments_μB": {"Cu": 0.55}}, "list_of_orders": [{"order": "the ground state's order (spins opposed in none of the Cu–Cu pairs at 4.84 Å and half at 7.64 Å)", "energy_meV_per_magnetic_atom": -0.5}, {"order": "spins opposed in none of the Cu–Cu pairs at 4.84 Å and all at 7.64 Å", "energy_meV_per_magnetic_atom": -0.5}, {"order": "spins opposed in all of the Cu–Cu pairs at 4.84 Å and half at 7.64 Å", "energy_meV_per_magnetic_atom": -0.4}, {"order": "spins opposed in all of the Cu–Cu pairs at 4.84 Å and none at 7.64 Å", "energy_meV_per_magnetic_atom": -0.4}, {"order": "parallel spins", "energy_meV_per_magnetic_atom": 0}]}, "structure": {"cell": {"a": 10.702, "b": 10.909, "c": 4.839, "beta": 104.35}, "sites": [["Rb", "2a", 0, 0, 0], ["Cu", "2b", 0, 0.7261, 0.5], ["I", "2b", 0, 0.3881, 0.5], ["Cl", "4c", 0.1307, 0.5772, 0.7695], ["Cl", "4c", 0.1391, 0.2367, 0.7902], ["Cl", "4c", 0.1552, 0.8647, 0.5919]], "relaxed_in": "r²SCAN+rVV10", "starting_structure": "a calculated one from the Alexandria database"}, "ground_state": {"method": "r²SCAN+rVV10", "program": "dft", "energy_above_hull_meV_per_atom": 91}, "notes_on_the_results": {"notes": ["By their coarse meshes of k-points, the list's energies can be several meV off.", "The lowest orders that were compared lie within 1 meV per magnetic atom of each other, so in this method the crystal would order only below about 10 K, if at all, unless other pairs of spins couple more strongly.", "The crystal's strongest bonds, judged by their lengths, formed layers before its relaxation, and now form a three-dimensional network.", "The magnetic order is undecided, since the lowest states are too close to rank with confidence. One of them has a net moment of 1.0 μB per formula unit, and the values are for another. Spins are parallel out to 4.84 Å, and opposed in half of the Cu–Cu pairs at 7.64 Å and in half at 8.30 Å. The spins form alternating (110) layers, 7.5 Å apart.", "This is the lowest state found from 11 collinear starts. The list's distances and energies, per Cu, are from rougher runs with fewer k-points, on the structure relaxed from parallel spins. With the full k-points, and relaxed only where that promised a gain, this state lies 0.4 meV per Cu below parallel spins. Relaxing this order promised next to no gain, so its structure is the one to which the parallel start relaxed. The gap depends on the order: in r²SCAN+rVV10 and on the same k-points, another state, with a net moment of 1.0 μB per formula unit, has a gap that is 0.10 eV narrower. The list leaves out further states, from −0.2 up."]}}